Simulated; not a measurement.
{"formula": "Sr2SnSeS3", "space_group": "Ama2", "property": "effective masses", "method": {"name": "r²SCAN+rVV10 without spin–orbit coupling or phonons, as the bare bands' conductivity masses, averaged over each edge's carriers at 300 K", "program": "The DFT code and BoltzTraP2 26.3.1", "known_error": "In our tests against HSE06 with spin–orbit coupling, r²SCAN's mean masses were 8% off for the electrons of 12 semiconductors and 13% off for the holes of nine, which were mostly too light."}, "notes": ["A carrier's mass is the harmonic mean over directions.", "The distance to the next band is the least at one k-point, among the states within 0.1 eV of the edge.", "Coordinates of k are in the reciprocal axes of the conventional cell.", "The remaining notes are on the crystal's structure and ground state.", "The gap in r²SCAN+rVV10 is typically 20 to 30% too narrow, by our tests."], "structure": {"cell": {"a": 9.982, "b": 10.459, "c": 7.426}, "sites": [["Sr", "4a", 0, 0, 0], ["Sr", "4b", 0.25, 0.1976, 0.4287], ["Sn", "4b", 0.25, 0.2711, 0.9441], ["Se", "4b", 0.25, 0.0567, 0.7784], ["S", "4b", 0.25, 0.4383, 0.7232], ["S", "8c", 0.0549, 0.2684, 0.1337]], "relaxed_in": "r²SCAN+rVV10", "starting_structure": "a calculated one, made by putting other elements into a structure from the Materials Project or the Crystallography Open Database and relaxing it with the learned potential PET-OMat"}, "values": {"electron_mass_mₑ": 0.52, "electron_masses_by_direction_mₑ": {"along c": 0.46, "along b": 0.54, "along a": 0.57}, "electron_density_of_states_mass_mₑ": 0.47, "effective_density_of_conduction_states_at_300_K_per_cm3": 8.2e+18, "conduction_bottom_at": "Γ", "distance_to_the_next_conduction_band_eV": 0.3, "hole_mass_mₑ": 1.7, "hole_masses_by_direction_mₑ": {"along a": 0.86, "along b": 3.4, "along c": 3.5}, "hole_density_of_states_mass_mₑ": 2.1, "effective_density_of_valence_states_at_300_K_per_cm3": 7.5e+19, "valence_top_at": "zone-boundary point k = (0, 1, 0)", "distance_to_the_next_valence_band_eV": 0.28}, "ground_state": {"method": "r²SCAN+rVV10", "program": "dft", "energy_above_hull_meV_per_atom": 42, "magnetic_order": "none"}, "run_times": {"this_property": ["r²SCAN+rVV10 single point with band energies, 6 runs (14 atoms, 32 k-points): from 12 s (bands at 32 k-points) to 62 s (bands at 251 k-points) on 16 vCPUs (AMD EPYC), summing to 3.5 min.", "BoltzTraP2, band interpolation and Boltzmann transport (14 atoms, 5 bands, 460 irreducible k-points): 9 s on 4 vCPUs (AMD EPYC).", "Together these used 57 vCPU-minutes."]}}